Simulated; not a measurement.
{"formula": "In2SnTe4", "space_group": "P-42m", "property": "effective masses", "method": {"name": "r²SCAN+rVV10 without spin–orbit coupling or phonons, as the bare bands' conductivity masses, averaged over each edge's carriers at 300 K", "program": "The DFT code and BoltzTraP2 26.3.1", "known_error": "In our tests against HSE06 with spin–orbit coupling, r²SCAN's mean masses were 8% off for the electrons of 12 semiconductors and 13% off for the holes of nine, which were mostly too light."}, "notes": ["A carrier's mass is the harmonic mean over directions.", "The distance to the next band is the least at one k-point, among the states within 0.1 eV of the edge.", "Spin–orbit coupling on its heavy atoms can change the masses markedly.", "Coordinates of k are in the reciprocal axes of the conventional cell.", "The remaining notes are on the crystal's structure and ground state.", "With spin–orbit coupling a gap in r²SCAN+rVV10 is usually too narrow, so it needn't be nearer the real one than the gap without."], "caution": "The crystal's structure or ground state is in some doubt; see the notes after the results.", "values": {"electron_mass_mₑ": 0.35, "electron_masses_by_direction_mₑ": {"in the ab plane": 0.41, "along c": 0.27}, "electron_density_of_states_mass_mₑ": 0.63, "effective_density_of_conduction_states_at_300_K_per_cm3": 1.2e+19, "conduction_bottom_at": "A", "distance_to_the_next_conduction_band_eV": 0.0, "hole_mass_mₑ": 0.55, "hole_masses_by_direction_mₑ": {"in the ab plane": 0.48, "along c": 0.77}, "hole_density_of_states_mass_mₑ": 1.9, "effective_density_of_valence_states_at_300_K_per_cm3": 6.5e+19, "valence_top_at": "near k = (0.5, 0, 0.27)", "distance_to_the_next_valence_band_eV": 1.4}, "structure": {"cell": {"a": 6.253, "c": 7.058}, "sites": [["In", "2e", 0.5, 0, 0], ["Sn", "1b", 0.5, 0.5, 0.5], ["Te", "4n", 0.2194, 0.2194, 0.2449]], "relaxed_in": "r²SCAN+rVV10", "starting_structure": "a calculated one from the Alexandria database"}, "ground_state": {"method": "r²SCAN+rVV10", "program": "dft", "energy_above_hull_meV_per_atom": 130, "magnetic_order": "none"}, "notes_on_the_results": {"notes": ["Two bands meet at the conduction bottom, to within 5 meV.", "The remaining notes are on the crystal's structure and ground state.", "In r²SCAN+rVV10, a gap as narrow as this crystal's is often half the real one, or less.", "Spin–orbit coupling takes the ground state's density of states at the Fermi level from 0.00 to 0.04 per eV per atom."]}, "run_times": {"this_property": ["r²SCAN+rVV10 single point with band energies, 2 runs (7 atoms, 5×5×5 k-mesh): 13 s (bands at 1 k-point) and 14 s (bands at 30 k-points) on 4 vCPUs (AMD EPYC).", "r²SCAN+rVV10 single point with band energies, 5 runs (7 atoms, 5×5×5 k-mesh): from 10 s (bands at 170 k-points) to 19 s (bands at 320 k-points) on 16 vCPUs (AMD EPYC), summing to 68 s.", "BoltzTraP2, band interpolation and Boltzmann transport (7 atoms, 3 bands, 652 irreducible k-points): 16 s on 4 vCPUs (AMD EPYC).", "Together these used 21 vCPU-minutes."]}}